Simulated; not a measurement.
{"material": "amorphous Ni₅₃Ir₂₉N₁₃Si₅", "nominal_atomic_percent": {"Ir": 29.0, "N": 13.0, "Ni": 53.0, "Si": 5.0}, "how_its_cells_were_made": "The learned potential PET-MAD-S 1.6 cooled 6 melts of about 100 atoms (starting temperature 3100 to 3300 K) at 67 to 72 K/ps, with its pressure corrected to DFT's, to 45% of their starting temperature, and then to 300 K in a few ps. VASP, in r²SCAN at one k-point, without spin, then relaxed each glass's atoms and volume at 0 K. Springs keep nitrogen atoms from pairing while a cell is hot, so a real melt might lose that nitrogen as gas. So fast a quench leaves more disorder than a real glass has, and the composition may really crystallise or unmix. A quench can leave far fewer Si–N bonds than a sputtered film has.", "cell": "Number 6 of 6. One cell's values scatter about the glass's.", "atoms_in_the_cell": {"Ir": 29, "N": 13, "Ni": 53, "Si": 5}, "structure": {"method": "A learned potential's quench, relaxed in r²SCAN by VASP.", "cubic_cell_side_angstrom": 10.554, "positions_angstrom": {"Ir": [[2.93, 1.39, 2.79], [6.99, 9.81, 3.47], [3.7, 4.9, 8.32], [2.59, 3.37, 10.44], [8.29, 10.54, 6.93], [9.11, 1.28, 0.42], [4.71, 9.85, 1.89], [4.23, 1.13, 6.29], [5.19, 6.33, 2.74], [9.48, 4.07, 3.71], [0.38, 10.5, 6.3], [0.46, 7.45, 1.71], [0.55, 0.69, 3.69], [4.58, 5.32, 0.19], [5.41, 9.84, 9.88], [6.15, 0.97, 7.98], [0.03, 3.21, 10.01], [7.42, 7.59, 2.0], [5.51, 6.83, 8.84], [1.77, 0.88, 9.79], [9.49, 9.65, 2.2], [7.05, 1.36, 5.15], [7.58, 3.83, 5.46], [1.25, 8.63, 3.9], [0.37, 2.23, 7.65], [2.07, 5.92, 10.2], [9.22, 7.76, 4.0], [4.08, 1.22, 0.42], [1.95, 1.91, 5.69]], "N": [[1.95, 5.16, 3.2], [2.1, 7.53, 0.63], [6.68, 2.65, 8.9], [4.32, 2.73, 2.99], [7.87, 4.84, 7.08], [1.53, 7.69, 7.37], [10.4, 2.45, 3.04], [0.15, 5.33, 7.09], [4.45, 4.73, 6.58], [2.78, 10.0, 8.88], [7.68, 2.34, 1.52], [5.97, 4.89, 1.57], [4.73, 7.02, 4.64]], "Ni": [[5.37, 5.34, 5.16], [10.03, 0.3, 8.68], [8.67, 1.58, 3.03], [9.37, 4.44, 8.1], [0.58, 6.02, 4.03], [7.05, 3.78, 2.72], [3.04, 4.17, 5.66], [5.38, 2.97, 4.38], [3.11, 7.39, 8.3], [9.43, 2.01, 5.67], [0.08, 7.98, 6.14], [9.33, 8.03, 10.53], [0.22, 6.72, 8.4], [0.48, 4.04, 5.82], [2.54, 8.54, 6.08], [1.29, 4.46, 8.24], [5.13, 7.73, 0.71], [4.91, 0.5, 4.08], [9.06, 10.2, 4.66], [4.97, 3.24, 1.4], [6.98, 6.42, 6.78], [9.94, 5.58, 10.42], [6.67, 1.7, 10.52], [4.26, 8.75, 4.17], [7.21, 5.57, 0.33], [5.41, 3.25, 6.86], [3.08, 7.96, 2.1], [7.23, 9.98, 1.07], [1.43, 3.41, 3.67], [2.87, 2.47, 8.0], [6.71, 8.71, 7.88], [6.56, 7.71, 4.66], [3.58, 4.35, 3.23], [5.95, 9.78, 5.89], [7.92, 10.16, 9.42], [4.83, 7.6, 6.45], [8.83, 3.79, 1.08], [1.63, 10.03, 1.73], [4.92, 2.98, 9.39], [2.99, 8.96, 10.37], [8.24, 6.57, 8.87], [9.33, 8.61, 8.16], [4.13, 9.67, 7.72], [1.7, 6.12, 6.36], [2.95, 6.53, 4.21], [1.22, 9.18, 8.43], [0.81, 2.08, 1.5], [6.75, 4.5, 8.55], [9.29, 5.85, 5.93], [7.63, 5.78, 3.89], [8.47, 2.22, 8.69], [6.31, 1.38, 2.33], [0.94, 4.83, 1.69]], "Si": [[0.02, 9.93, 0.08], [2.71, 10.41, 4.69], [8.27, 8.26, 6.15], [9.16, 5.9, 2.06], [7.12, 8.07, 10.16]]}}, "density": {"method": "The volume that VASP's r²SCAN gave after the learned potential's quench.", "known_error": "Against 31 measured amorphous metals it was 3% high on average, and its root-mean-square error in a change was 9%.", "g_per_cm3": 12.7}, "resistivity": {"method": "Calculated by the Kubo–Greenwood formula, in r²SCAN without spin, by our plane-wave PAW DFT code, at 500 eV on a shifted 3×3×3 mesh. The formula's delta function is broadened to a half-width of 0.1 eV at 1/e of its height. The conductivity is averaged over the axes. The structure is VASP's relaxed one, with no thermal motion, so the temperature enters only by the Fermi function. Spin–orbit coupling, localisation beyond the cell, and a real sample's impurities, voids and surfaces are left out.", "known_error": "It narrowly missed our bar on 93 measured amorphous metals with under 40% of Mn, Fe and Co. It was about 10% low on average, and the root-mean-square error of the logarithm was 26% (32% among films), against 53% for one constant. By a split made afterwards, the 71 that are based on transition metals give 21% against 28%, with 83% of clearly different pairs in the right order, where our bar is 85%. All ten that measure over 300 µΩ cm came out at 0.4 to 0.7 of that. Only one of the 93 held nitrogen, and none was a boride or phosphide of an early transition metal.", "at_300_k_microohm_cm": 130.0, "at_other_broadenings_microohm_cm": {"0.05 eV": 133.0, "0.2 eV": 127.0, "0.4 eV": 123.0}, "notes_on_the_results": {"cautions": ["Among the checked alloys that were calculated at 100 to 200 µΩ cm, one constant did as well as this method (22%), so a small difference from another such alloy may not be real."]}}, "density_of_states": {"method": "Our sums over the same levels, in r²SCAN without spin, by our plane-wave PAW DFT code, each broadened by exp(−x²/s²) with s = 0.15 eV, and counting both spins.", "known_error": "It wasn't checked against measurements. A measured Sommerfeld coefficient is larger than the bare one, by the electrons' coupling to vibrations and spins.", "at_the_fermi_level_per_ev_and_atom": 0.99}, "run_times": ["r²SCAN ground state and Kubo–Greenwood sums in our DFT code (100 atoms): 209 s on 16 vCPUs (AMD EPYC)."]}